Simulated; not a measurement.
{"material": "amorphous Y₂O₃", "defect": "La in place of Y", "method": "These results are calculated by density functional theory, in the hybrid HSE06 unless a key names another functional. The film is modelled by 6 periodic cells, with no surface, which were chosen from 12 for a low energy and a wide gap. First the learned potential PET-MAD-S 1.6 quenched them from the melt at about 600 K/ps, with springs to keep hot anions from pairing. r²SCAN then aged each by keeping whichever of over 100 local disturbances lowered it, and r²SCAN+rVV10 relaxed it to zero stress. Plain r²SCAN then relaxed its atoms once more. Each site is a random Y atom of a cell. The film only relaxes about the defect, and isn't melted or annealed with it, so an impurity that was there during growth may be bonded otherwise. Our plane-wave PAW DFT code relaxed each charge at fixed volume and spin, first in r²SCAN (500 eV) from distorted starts and from the neighbouring charges' structures, and then in HSE06 (450 eV) from the best of those, at the k-point (¼, ¼, ¼), with Γ too for the band edges. Spin–orbit coupling and zero-point motion are left out. Charged cells have Kumagai and Oba's correction, and vertical levels that of Gake et al., both in our own code, with the film's dielectric constants from perturbation theory in r²SCAN, at Γ in one to three of its cells.", "known_error": "In our tests, mostly on vacancies, H and main-group guests in oxides and nitrides, a site's thermodynamic level in HSE06 moved by 0.05 eV in VASP at the same structures (root mean square), by 0.2 in a cell four times as large, and by 0.2 with 60% more starts, which moved a mean of six sites by 0.1. Most hardly moved, and a few by 1 eV or more. Those starts moved HSE06's vertical levels by 0.4 eV, and formation energies in both HSE06 and r²SCAN by 0.2, apart from two sites in Si₃N₄. Where we compared them, HSE06's gaps of such cells lay from about 1.5 eV under measured ones (SiO₂ and AlN) to about 1 over (Nb₂O₅), so whether a level near an edge is in a real film's gap isn't settled.", "check_against_measurements": "In HSE06, eleven vertical levels in amorphous oxides were 0.9 eV from measured absorption, photoemission and detrapping energies (root mean square), which misses our bar of 0.6, though an absorption also has the attraction that these leave out. The error in a change was 1.2 eV, against 2.1 for predicting none. HSE06's thermodynamic levels in two silicate glasses failed against redox potentials in melts: under 80% of pairs were in order, and changes were worse than predicting none. A melt compensates each charge and these cells don't, and the errors follow the defect's charge, by about 1 eV for each unit.", "definitions": "A level is the Fermi level at which two relaxed charges are equal in energy, whatever barrier lies between them. A vertical level keeps the atoms of its first charge, and has no attraction between electron and hole. Each method's edges are its own highest filled and lowest empty levels of the same cell with nothing added. They can be tail states, and they and the film's own traps can lie on the miscoordinated atoms that a fast quench leaves. U is the level at which a charge gains an electron less that at which it loses one. It is given only at sites where every carrier is on or beside the defect, and the spin on the La changes in both steps with no bond between anions made or broken, so its mean needn't be the difference of the mean levels. A carrier counts as spread if under about half of it lies in a sphere of 15 atoms' volume. So small a cell can't hold a shallow, hydrogen-like state. A state with no unpaired electron is spin-restricted. Each method has its own state of each charge, which is the lowest that it found, except that one with a spread carrier has to be 0.7 eV lower to count, and one with a carrier trapped elsewhere 0.5 eV. Charges that weren't tried can be lower, as the film itself can trap further carriers. A bond is any contact within 0.45 Å of the covalent radii's sum that no third atom bridges at over 80°. Formation energies have the Fermi level at the method's own valence edge, and exchange atoms with double hcp La and hcp Y. They leave out what the glass itself gained, where undoing the defect shows a gain. If the La held all the change, its formal valence would be the charge plus 3. An atom's spin or share is that in its Voronoi cell.", "charges_tried": ["+1", "0", "−1"], "site": "2 of 6", "place_angstrom": [6.79, 1.95, 7.79], "bonds_of_the_Y_that_was_there_in_r2scan": "O at 2.19, O at 2.20, O at 2.25, O at 2.32, O at 2.41, O at 2.47 Å", "the_host_cells_atoms_by_number_of_bonds_in_r2scan": {"O": {"3": 4, "4": 47, "5": 11, "6": 1}, "Y": {"5": 3, "6": 27, "7": 12}}, "structure_before_relaxing_made_from_the_r2scan_host": {"lattice_angstrom": [[11.455, 0.092, 0.089], [0.092, 11.572, -0.126], [0.09, -0.124, 11.455]], "positions_angstrom": {"O1": [4.15, 7.59, 1.45], "O2": [3.32, 0.15, 6.39], "O3": [8.5, 4.75, 6.51], "O4": [3.83, 10.41, 1.2], "O5": [8.92, -0.12, 9.25], "O6": [6.04, 8.79, 7.03], "O7": [9.26, 0.54, 0.74], "O8": [3.21, 8.21, 4.24], "O9": [7.37, 13.41, 3.68], "O10": [1.26, 9.61, 11.35], "O11": [6.5, 11.57, 6.21], "O12": [5.16, 11.05, 3.72], "O13": [8.3, 5.73, 9.24], "O14": [3.01, 2.7, 5.67], "O15": [9.29, 10.28, 6.3], "O16": [1.17, 6.9, 1.52], "O17": [6.45, 7.54, 3.89], "O18": [9.6, 9.3, 11.13], "O19": [0.4, 8.62, 5.49], "O20": [8.01, 2.88, 9.54], "O21": [9.29, 7.41, 6.0], "O22": [3.98, 9.68, 9.86], "O23": [5.86, 2.96, 6.08], "O24": [5.26, 3.22, 8.71], "O25": [3.63, 4.9, 2.21], "O26": [6.92, 2.19, 1.05], "O27": [11.32, 3.53, 6.54], "O28": [2.97, 9.13, 7.36], "O29": [8.6, 8.38, 8.49], "O30": [8.04, 9.95, 3.77], "O31": [5.69, 5.8, 7.68], "O32": [11.65, 6.33, 7.05], "O33": [6.07, 7.44, 9.97], "O34": [3.59, 5.32, 4.93], "O35": [9.76, 6.69, 3.42], "O36": [2.46, 3.6, 8.33], "O37": [0.7, 0.8, 0.2], "O38": [7.3, 8.3, 1.05], "O39": [4.67, 4.47, 11.12], "O40": [4.44, 2.32, 3.11], "O41": [-0.59, 4.27, 9.55], "O42": [10.25, 3.59, 0.99], "O43": [6.17, 0.18, 9.04], "O44": [7.22, 5.12, 11.94], "O45": [0.8, 5.19, 4.1], "O46": [1.7, 10.59, 3.31], "O47": [2.89, 6.92, 9.91], "O48": [2.9, 0.8, 9.14], "O49": [0.15, 7.43, 9.55], "O50": [6.61, 10.89, 0.46], "O51": [6.46, 4.93, 3.2], "O52": [9.55, 3.8, 3.85], "O53": [9.9, 0.8, 3.59], "O54": [0.5, 0.48, 5.97], "O55": [8.9, 1.73, 6.65], "O56": [0.16, 10.06, 8.44], "O57": [1.88, 4.11, 11.0], "O58": [9.65, 6.49, 0.62], "O59": [10.59, 9.57, 2.28], "O60": [4.03, 1.57, 0.29], "O61": [0.95, 2.18, 3.07], "O62": [2.92, 6.2, 7.37], "O63": [-0.2, 1.56, 8.88], "Y64": [9.75, 3.48, 7.99], "Y65": [6.03, 9.42, 4.78], "Y66": [4.6, 6.49, 3.45], "Y67": [7.4, 3.78, 4.8], "Y68": [0.33, 2.67, 10.79], "Y69": [7.76, 6.56, 2.3], "Y70": [6.23, 4.97, 9.73], "Y71": [1.9, -1.37, 5.56], "Y72": [1.86, 8.81, 9.34], "Y73": [5.47, 3.79, 1.54], "Y74": [1.27, 5.49, 8.82], "Y75": [7.63, 10.21, 7.83], "Y76": [5.14, 0.53, 1.92], "Y77": [10.67, 8.26, 7.6], "Y78": [8.28, 7.58, 10.51], "Y79": [7.5, 0.82, 10.76], "Y80": [4.35, 10.89, 8.0], "Y81": [10.51, 11.75, 7.42], "Y82": [4.1, 4.32, 6.89], "Y83": [-0.35, 5.28, 2.22], "Y84": [9.95, 8.81, 4.38], "Y85": [8.99, 4.65, -0.48], "Y86": [1.83, 1.78, 7.3], "Y87": [1.93, 6.74, 5.53], "Y88": [11.24, 8.05, 11.92], "Y89": [11.06, 2.31, 4.8], "Y90": [4.47, 7.55, 8.27], "Y91": [2.95, 5.94, 0.39], "Y92": [11.67, 0.2, 2.39], "Y93": [2.51, 8.91, 2.22], "Y94": [10.78, 11.05, 10.46], "Y95": [3.64, 2.83, 10.08], "Y96": [8.29, 11.86, 4.87], "Y97": [7.64, 6.74, 7.28], "Y98": [2.63, 3.6, 3.69], "Y99": [5.28, 8.99, 0.15], "Y100": [8.83, 2.24, 2.2], "Y101": [10.34, 5.51, 5.44], "Y102": [4.73, 1.3, 5.06], "Y103": [2.81, -0.21, 11.18], "Y104": [8.48, 10.14, 1.53], "La105": [6.79, 1.95, 7.79]}}, "gap_in_hse06_ev": 5.22, "gap_in_r2scan_ev": 4.22, "levels": [{"charges": "+1/0", "above_valence_edge_in_hse06_ev": 0.74, "below_conduction_edge_in_hse06_ev": 4.48, "above_valence_edge_in_r2scan_ev": 0.09, "notes_on_hse06": ["Here a carrier lies mainly on the film's atoms beyond the defect's first neighbours at charge +1, in a trap that the film has anyway or that the defect made."]}, {"charges": "0/−1", "above_valence_edge_in_hse06_ev": 4.8, "below_conduction_edge_in_hse06_ev": 0.42, "above_valence_edge_in_r2scan_ev": 3.96}], "vertical_levels": [{"from_charge": "−1", "to_charge": "0", "above_valence_edge_in_hse06_ev": 3.68, "below_conduction_edge_in_hse06_ev": 1.54}], "states_in_hse06": [{"charge": "+1", "unpaired_electrons": 1, "carriers": "some trapped elsewhere in the film", "lowest_of_the_charges_tried_at_fermi_levels": "below 0.74 eV", "formation_energy_in_r2scan_ev": 0.53, "correction_included_in_hse06_ev": 0.18, "bonds_of_the_added_La": "O at 2.29, O at 2.30, O at 2.38, O at 2.39, O at 2.55, O at 2.66 Å", "atoms_with_most_spin": [{"atom": "O62", "spin": 0.51, "from_the_added_atom_angstrom": 5.8, "bonds": "Y at 2.28, Y at 2.31, Y at 2.37, Y at 2.37 Å"}, {"atom": "O47", "spin": 0.44, "from_the_added_atom_angstrom": 6.4, "bonds": "Y at 2.33, Y at 2.40, Y at 2.41, Y at 2.42 Å"}], "other_minima": [{"uncorrected_energy_over_this_in_hse06_ev": 0.81, "unpaired_electrons": 1, "carriers": "on or beside the defect"}], "unpaired_electrons_tried_in_either_method": [1], "starts": {"HSE06": 3, "r²SCAN": 11}, "largest_force_ev_per_angstrom": 0.013, "relaxed_positions_of_atoms_that_moved_over_0.15_angstrom": {"O6": [5.99, 8.95, 7.01], "O13": [8.17, 5.71, 9.32], "O20": [8.24, 2.75, 9.65], "O24": [5.28, 3.38, 8.79], "O34": [3.55, 5.43, 5.05], "O47": [2.97, 6.74, 9.7], "O55": [9.15, 1.67, 6.55], "O62": [2.93, 6.29, 7.52], "Y64": [9.89, 3.32, 8.01], "Y70": [6.05, 5.22, 9.86], "Y74": [1.17, 5.39, 8.82], "Y90": [4.58, 7.7, 8.21], "Y97": [7.73, 6.6, 7.34]}}, {"charge": "0", "unpaired_electrons": 0, "lowest_of_the_charges_tried_at_fermi_levels": "above 0.74 eV and below 4.80 eV", "formation_energy_in_r2scan_ev": 0.62, "bonds_of_the_added_La": "O at 2.28, O at 2.30, O at 2.39, O at 2.40, O at 2.58, O at 2.62 Å", "unpaired_electrons_tried_in_either_method": [0], "starts": {"HSE06": 1, "r²SCAN": 9}, "largest_force_ev_per_angstrom": 0.024, "relaxed_positions_of_atoms_that_moved_over_0.15_angstrom": {"O6": [5.94, 8.93, 7.05], "O20": [8.24, 2.79, 9.64], "O24": [5.29, 3.37, 8.77], "O55": [9.14, 1.69, 6.54], "Y64": [9.92, 3.38, 8.0], "Y70": [6.1, 5.18, 9.84]}}, {"charge": "−1", "unpaired_electrons": 1, "carriers": "on or beside the defect", "lowest_of_the_charges_tried_at_fermi_levels": "above 4.80 eV", "formation_energy_in_r2scan_ev": 4.58, "correction_included_in_hse06_ev": 0.01, "bonds_of_the_added_La": "O at 2.28, O at 2.32, O at 2.43, O at 2.46, O at 2.63, O at 2.70 Å", "atoms_with_most_spin": [{"atom": "La105", "spin": 0.23}, {"atom": "Y80", "spin": 0.17, "from_the_added_atom_angstrom": 3.6, "bonds": "O at 2.16, O at 2.23, O at 2.27, O at 2.29, O at 2.41, O at 2.94 Å"}, {"atom": "Y102", "spin": 0.11, "from_the_added_atom_angstrom": 3.4, "bonds": "O at 2.21, O at 2.24, O at 2.26, O at 2.27, O at 2.30, O at 2.54 Å"}], "unpaired_electrons_tried_in_either_method": [1], "starts": {"HSE06": 1, "r²SCAN": 10}, "largest_force_ev_per_angstrom": 0.019, "relaxed_positions_of_atoms_that_moved_over_0.15_angstrom": {"O13": [8.14, 5.66, 9.27], "O20": [8.29, 2.69, 9.57], "O23": [5.84, 3.11, 5.96], "O24": [5.32, 3.49, 8.79], "O26": [7.28, 2.64, 0.81], "O33": [6.04, 7.62, 9.93], "O43": [6.25, 0.04, 9.13], "O44": [7.14, 5.42, 11.84], "O50": [6.61, 11.04, 0.64], "O55": [9.11, 1.7, 6.5], "Y70": [6.0, 5.33, 9.84], "Y76": [5.01, 0.46, 2.03], "Y80": [4.36, 11.05, 8.04], "Y85": [8.78, 4.48, -0.46], "Y90": [4.46, 7.66, 8.15]}}]}